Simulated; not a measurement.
{"material": "amorphous SiO₂/largely crystalline HfO₂ with an oxide layer of 50% Mg and 50% Sm", "family": "dipole layers between amorphous silica and largely crystalline hafnia", "design": {"dopant": "Mg", "codopant": "Sm", "share": 50}, "added_cations_1e14_per_cm2": {"Mg": 3.63, "Sm": 3.63}, "method": "Learned potentials made this structure. NEP89 quenched the two films, and PET-MAD relaxed them, and then, with every mass set to 25 u, melted the middle of the stack at 5000 K, held it at 3200 K for 4.5 ps, cooled it to 1400 K in 9 ps and then to 100 K, and relaxed it. r²SCAN in our DFT code at 500 eV (PAW, Γ point, dipole correction) then relaxed it for up to 12 steps, towards 0.12 eV/Å. Atoms tagged 0 stayed where the potentials put them, and those tagged 2 moved as one body. The undoped stacks' and crystalline oxides' values were calculated beforehand in our DFT code, with the same PAW files. A threshold shift is the vacuum step of a blank, which is the same stack with a layer of HfO₂, less this stack's. The learned potential is poor for open 4f shells, so it melted Y in place of Sm, and only the DFT relaxation tells the two apart. There Sm is trivalent, with its 4f electrons held in the core, so their levels are left out of the gap.", "check_against_measurements": "This method missed its check: for six elements, differences between mean shifts were 0.32 V off, where 0.25 was allowed and predicting no change gives 0.44. That supports a large change's direction, and not its size. The other quantities are unchecked. No measured shift was compared for Sm.", "limits": "There is no silicon channel, gate metal or fixed charge, and the layer was put at the interface by hand. The potentials have no explicit long-range electrostatics. PET-MAD's energies favour large dipoles more than r²SCAN's do, so it probably exaggerates differences between layers. The slab's free faces can set its gap. The melt's height is fixed by an assumed volume for each oxide, which the added thickness mostly repeats.", "note": "This is one small glass. Its step scatters from glass to glass by 0.6 to 1.2 V, depending on the layer, so only the mean of many is a prediction. A state's shares are as our DFT code divides it among the atoms, and another division would give other shares.", "caution": "Some of these results are doubtful; see the notes after them.", "zero_of_the_shifts": "The blank only adds HfO₂ to HfO₂, which should shift nothing, yet its vacuum step lies 0.26 ± 0.05 V from that of the stack with no layer, for an unknown cause. So the zero of these shifts is unsure by about that much, and those from the blank were mostly more negative than the measured ones.", "threshold_shift_of_all_cells_V": {"mean": -0.436, "standard_error": 0.072, "cells": 128, "mean_from_the_stack_with_no_layer": -0.172}, "r2SCAN": {"vacuum_step_hafnia_less_silica_eV": -2.123, "slab_gap_eV": 2.853, "highest_filled_state_shares": {"O": 0.95, "Si": 0.03, "Hf": 0.0, "Sm": 0.0, "Mg": 0.01}, "lowest_empty_state_shares": {"O": 0.43, "Si": 0.0, "Hf": 0.56, "Sm": 0.01, "Mg": 0.0}, "threshold_shift_V": 0.301, "largest_force_left_eV_per_angstrom": 0.165, "dopants": {"Mg": {"effective_coordination_number": 4.1, "oxygen_bond_angstrom": 1.999, "share_of_its_oxygens_on_Si": 0.57, "share_of_its_oxygens_on_Hf": 0.5}, "Sm": {"effective_coordination_number": 5.1, "oxygen_bond_angstrom": 2.323, "share_of_its_oxygens_on_Si": 0.32, "share_of_its_oxygens_on_Hf": 0.74}}, "Si_O_Si_bridges": 43, "oxygens_on_one_Si": 11, "O_O_bonds": 0}, "structure_from_the_learned_potentials": {"cell_angstrom": [10.5, 10.5, 29.0], "elements": "O O Si O O O O O O Si Si Si Si O O Si O Si O O O Si Si O O Si O O Si O O O O Si O Si Si O O Si O O O O O O O O Si O O O Si O O O O Si Si Si Si O Si Si O O O O O Si O O Hf O O Hf O Hf Hf O O O Hf Hf O O Hf O Hf O Hf O O O Hf O Hf O O O O O Hf O O O O O O O O O O O O O O O O Hf O O Hf Hf O O O Hf O O Hf Hf O O O Hf O O Hf Hf O Hf Hf Hf O O O Sm O O Mg Mg Mg O Sm Sm O Mg O Sm O O", "tags": "110010010100100011101110111010101001111001101001011001010110000100111010212121212121211122222212111112212222111211112111111211222211222212212122111111111111111111", "positions_angstrom": [[0.468, 3.435, 12.92], [4.556, 8.654, 10.071], [0.344, 5.976, 6.375], [9.718, 9.804, 5.564], [4.133, 1.516, 9.785], [4.152, 6.838, 8.062], [7.251, 0.693, 5.448], [8.054, 3.534, 11.634], [0.529, 8.757, 7.682], [8.299, 9.752, 11.051], [0.458, 9.596, 9.054], [3.5, 6.407, 6.635], [5.928, 6.285, 12.907], [6.832, 5.11, 6.925], [0.654, 3.058, 8.107], [5.507, 4.121, 6.793], [7.122, 10.255, 9.876], [9.585, 9.285, 13.874], [8.034, 5.37, 9.466], [6.113, 8.684, 8.068], [1.388, 2.417, 10.593], [5.213, 2.654, 9.643], [8.241, 5.08, 11.066], [4.323, 5.068, 6.178], [1.757, 6.556, 15.798], [1.661, 7.281, 14.366], [5.042, 4.973, 13.226], [5.189, 3.599, 8.301], [0.4, 2.076, 9.347], [5.562, 2.706, 5.921], [7.207, 5.948, 11.994], [8.28, 10.356, 7.651], [9.239, 9.074, 12.353], [6.818, 10.139, 8.334], [4.544, 0.043, 5.532], [1.728, 2.608, 12.146], [4.529, 3.63, 12.488], [6.953, 8.864, 11.701], [9.516, 9.422, 9.915], [5.759, 1.071, 6.085], [3.595, 9.379, 7.682], [4.995, 7.472, 12.355], [6.792, 2.269, 9.782], [9.48, 6.137, 7.305], [2.91, 3.671, 12.455], [8.721, 3.647, 7.655], [3.735, 7.748, 5.673], [1.712, 9.348, 10.016], [0.486, 8.895, 6.048], [9.407, 2.293, 9.855], [9.754, 5.461, 11.591], [1.92, 6.02, 6.853], [4.563, 8.34, 8.486], [9.526, 4.996, 14.258], [1.916, 9.595, 5.603], [5.08, 3.63, 10.999], [0.292, 7.362, 5.479], [5.352, 8.862, 11.523], [8.071, 2.142, 10.721], [8.717, 0.44, 6.18], [3.476, 9.358, 6.054], [0.119, 4.393, 5.896], [10.071, 3.192, 6.89], [0.012, 5.094, 12.979], [9.642, 1.796, 6.178], [0.574, 0.648, 8.678], [3.057, 8.06, 14.109], [4.439, 10.074, 12.057], [8.304, 0.864, 11.693], [8.234, 5.179, 7.792], [10.013, 0.328, 14.224], [5.866, 0.78, 7.681], [6.542, 5.898, 22.026], [7.395, 3.919, 15.434], [4.794, 7.011, 21.734], [8.32, 6.979, 19.297], [6.541, 4.525, 23.498], [4.944, 4.831, 19.406], [1.295, 3.234, 23.126], [3.622, 8.356, 16.758], [3.044, 4.525, 23.496], [6.621, 0.841, 19.831], [8.294, 8.484, 23.121], [6.03, 2.554, 15.404], [1.296, 9.739, 21.539], [0.867, 7.123, 18.426], [1.871, 3.707, 19.35], [3.817, 3.024, 19.451], [3.042, 5.898, 22.023], [3.043, 9.775, 23.498], [10.043, 0.651, 22.022], [10.043, 4.527, 23.498], [3.044, 2.084, 23.552], [6.544, 7.334, 23.55], [1.108, 8.73, 19.478], [1.295, 4.489, 21.542], [7.302, 10.148, 15.917], [9.708, 5.722, 19.985], [8.287, 5.878, 17.667], [8.715, 0.123, 17.477], [6.862, 8.516, 19.29], [8.292, 4.489, 21.543], [8.294, 3.234, 23.125], [4.697, 6.356, 18.089], [10.044, 2.086, 23.55], [3.042, 7.334, 23.548], [4.794, 1.763, 21.735], [10.044, 7.337, 23.549], [10.388, 3.072, 19.004], [2.778, 0.694, 15.39], [9.527, 8.543, 19.51], [8.292, 9.739, 21.538], [9.925, 0.617, 19.872], [6.34, 1.183, 16.934], [7.488, 1.274, 14.703], [3.067, 8.192, 19.289], [8.293, 7.014, 21.734], [4.486, 2.879, 16.68], [6.694, 5.795, 19.965], [4.82, 8.235, 15.096], [6.206, 8.569, 16.717], [8.506, 8.715, 14.977], [0.06, 1.284, 17.946], [6.543, 0.648, 22.025], [4.35, 10.429, 18.409], [6.357, 3.459, 18.814], [10.043, 9.777, 23.491], [1.294, 8.484, 23.122], [4.793, 9.736, 21.54], [1.295, 1.766, 21.735], [8.19, 10.13, 19.394], [5.222, 1.758, 18.522], [4.794, 4.487, 21.54], [6.544, 2.084, 23.551], [6.544, 9.775, 23.496], [4.794, 8.482, 23.124], [2.961, 5.461, 19.865], [8.293, 1.765, 21.734], [3.043, 0.648, 22.026], [2.553, 6.583, 17.681], [1.293, 7.014, 21.733], [4.954, 8.478, 18.471], [10.042, 5.899, 22.026], [4.794, 3.233, 23.124], [5.45, 10.01, 14.708], [0.58, 8.555, 14.236], [2.13, 1.217, 12.84], [8.452, 3.987, 19.367], [0.065, 2.295, 16.152], [1.215, 6.136, 13.268], [1.418, 10.489, 14.187], [4.08, 0.628, 13.625], [3.258, 10.409, 10.374], [1.122, 9.992, 17.966], [9.249, 2.504, 14.412], [2.35, 2.83, 16.127], [2.004, 1.92, 18.053], [2.871, 10.277, 17.12], [2.135, 4.558, 17.587], [8.069, 6.026, 15.549], [6.254, 6.795, 14.459], [4.931, 2.453, 13.602]]}, "structure_after_r2SCAN": {"cell_angstrom": [10.5, 10.5, 29.0], "elements": "O O Si O O O O O O Si Si Si Si O O Si O Si O O O Si Si O O Si O O Si O O O O Si O Si Si O O Si O O O O O O O O Si O O O Si O O O O Si Si Si Si O Si Si O O O O O Si O O Hf O O Hf O Hf Hf O O O Hf Hf O O Hf O Hf O Hf O O O Hf O Hf O O O O O Hf O O O O O O O O O O O O O O O O Hf O O Hf Hf O O O Hf O O Hf Hf O O O Hf O O Hf Hf O Hf Hf Hf O O O Sm O O Mg Mg Mg O Sm Sm O Mg O Sm O O", "tags": "110010010100100011101110111010101001111001101001011001010110000100111010212121212121211122222212111112212222111211112111111211222211222212212122111111111111111111", "positions_angstrom": [[0.519, 3.492, 12.655], [4.544, 8.602, 10.07], [0.344, 5.976, 6.375], [9.718, 9.804, 5.564], [4.193, 1.535, 9.8], [4.152, 6.838, 8.062], [7.251, 0.693, 5.448], [8.047, 3.556, 11.646], [0.529, 8.757, 7.682], [8.295, 9.745, 11.023], [0.458, 9.596, 9.054], [3.5, 6.407, 6.635], [5.88, 6.35, 12.88], [6.832, 5.11, 6.925], [0.654, 3.058, 8.107], [5.507, 4.121, 6.793], [7.114, 10.276, 9.877], [9.538, 9.185, 13.815], [7.948, 5.372, 9.441], [6.113, 8.684, 8.068], [1.544, 2.428, 10.434], [5.267, 2.663, 9.618], [8.187, 5.108, 11.028], [4.323, 5.068, 6.178], [2.226, 6.446, 15.296], [1.664, 7.298, 14.041], [4.969, 5.048, 13.133], [5.189, 3.599, 8.301], [0.431, 2.075, 9.326], [5.562, 2.706, 5.921], [7.169, 5.988, 11.982], [8.28, 10.356, 7.651], [9.22, 9.02, 12.278], [6.818, 10.139, 8.334], [4.544, 0.043, 5.532], [1.788, 2.634, 11.987], [4.549, 3.69, 12.378], [6.925, 8.867, 11.681], [9.503, 9.433, 9.884], [5.759, 1.071, 6.085], [3.595, 9.379, 7.682], [4.919, 7.591, 12.444], [6.858, 2.292, 9.733], [9.48, 6.137, 7.305], [2.942, 3.703, 12.334], [8.721, 3.647, 7.655], [3.735, 7.748, 5.673], [1.704, 9.355, 10.023], [0.486, 8.895, 6.048], [9.488, 2.342, 9.94], [9.72, 5.511, 11.418], [1.92, 6.02, 6.853], [4.563, 8.34, 8.486], [9.696, 5.054, 14.062], [1.916, 9.595, 5.603], [5.168, 3.702, 10.924], [0.292, 7.362, 5.479], [5.326, 8.927, 11.495], [8.1, 2.165, 10.707], [8.717, 0.44, 6.18], [3.476, 9.358, 6.054], [0.119, 4.393, 5.896], [10.071, 3.192, 6.89], [0.092, 5.141, 12.733], [9.642, 1.796, 6.178], [0.574, 0.648, 8.678], [2.746, 8.509, 13.817], [4.436, 10.175, 11.929], [8.328, 0.886, 11.693], [8.234, 5.179, 7.792], [10.1, 0.176, 14.125], [5.866, 0.78, 7.681], [6.343, 6.0, 21.693], [7.436, 3.962, 15.174], [4.594, 7.114, 21.402], [8.105, 7.096, 19.037], [6.342, 4.627, 23.165], [4.76, 4.913, 19.078], [1.096, 3.336, 22.793], [3.423, 8.493, 16.516], [2.845, 4.628, 23.164], [6.458, 0.97, 19.525], [8.094, 8.587, 22.789], [6.014, 2.663, 15.232], [1.097, 9.842, 21.206], [0.706, 7.269, 17.831], [1.706, 3.773, 18.988], [3.632, 3.105, 19.157], [2.843, 6.0, 21.691], [2.844, 9.877, 23.165], [9.844, 0.754, 21.689], [9.844, 4.63, 23.166], [2.844, 2.186, 23.22], [6.344, 7.436, 23.218], [0.913, 8.716, 19.11], [1.096, 4.591, 21.209], [7.11, 10.179, 15.669], [9.568, 5.872, 19.67], [8.127, 5.942, 17.449], [8.558, 0.209, 17.169], [6.678, 8.638, 19.022], [8.092, 4.592, 21.21], [8.094, 3.336, 22.793], [4.552, 6.452, 17.782], [9.844, 2.188, 23.217], [2.843, 7.436, 23.216], [4.594, 1.865, 21.403], [9.844, 7.439, 23.217], [10.275, 3.143, 18.64], [2.749, 0.745, 15.161], [9.345, 8.641, 19.18], [8.092, 9.841, 21.205], [9.705, 0.768, 19.557], [6.176, 1.225, 16.693], [7.343, 1.282, 14.465], [2.869, 8.203, 19.02], [8.094, 7.116, 21.402], [4.391, 2.998, 16.421], [6.48, 5.901, 19.653], [4.621, 8.268, 14.872], [5.975, 8.657, 16.498], [8.34, 8.729, 14.838], [-0.069, 1.36, 17.604], [6.344, 0.751, 21.693], [4.161, 10.518, 18.207], [6.148, 3.56, 18.48], [9.843, 9.88, 23.159], [1.095, 8.587, 22.789], [4.594, 9.838, 21.208], [1.096, 1.868, 21.402], [8.021, 10.256, 19.069], [5.019, 1.846, 18.236], [4.595, 4.589, 21.207], [6.345, 2.186, 23.219], [6.345, 9.878, 23.164], [4.595, 8.584, 22.792], [2.766, 5.55, 19.513], [8.094, 1.867, 21.402], [2.844, 0.751, 21.693], [2.464, 6.634, 17.348], [1.094, 7.116, 21.401], [4.763, 8.578, 18.228], [9.843, 6.002, 21.693], [4.595, 3.335, 22.791], [5.338, 9.986, 14.46], [0.299, 8.187, 14.266], [2.111, 1.243, 12.695], [8.291, 4.063, 18.985], [-0.062, 2.346, 15.832], [1.323, 6.186, 12.877], [1.524, 10.287, 13.937], [4.044, 0.702, 13.492], [3.241, 10.452, 10.307], [0.967, 10.08, 17.724], [9.169, 2.439, 13.993], [2.227, 2.952, 15.659], [1.879, 1.984, 17.699], [2.706, 10.418, 16.901], [1.949, 4.64, 17.25], [8.18, 6.16, 15.289], [6.164, 6.824, 14.426], [4.928, 2.508, 13.464]]}, "notes_on_the_results": {"known_limit": "Where our DFT code holds a lanthanide's 4f shell in the core, it uses pslibrary's PAW files with an added f projector. That projector was set by agreement with VASP, so a repeat in VASP isn't wholly independent. "}, "run_times": ["melt and quench of 2 cells with the learned potential PET-MAD, 64 runs (162 atoms): 2,073 to 5,385 s each on 4 vCPUs (AMD EPYC, Intel Xeon).", "r²SCAN relaxation in our DFT code, 128 runs (162 atoms): 126 to 837 s each on 16 vCPUs (AMD EPYC, Intel Xeon).", "HSE06 single point in our DFT code, 4 runs (162 atoms): 454 to 574 s each on 16 vCPUs (AMD EPYC)."]}